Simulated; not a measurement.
{"material": "amorphous SiO₂/largely crystalline HfO₂ with an oxide layer of 50% Be and 50% Mg, at 10.9×10¹⁴ cations/cm²", "family": "thinner and thicker dipole layers between amorphous silica and largely crystalline hafnia", "design": {"dopant": "Be", "codopant": "Mg", "share": 50, "cations": 12}, "added_cations_1e14_per_cm2": {"Be": 5.44, "Mg": 5.44}, "method": "Learned potentials made this structure. NEP89 quenched the two films, and PET-MAD relaxed them, and then, with every mass set to 25 u, melted the middle of the stack at 5000 K, held it at 3200 K for 4.5 ps, cooled it to 1400 K in 9 ps and then to 100 K, and relaxed it. r²SCAN at 500 eV (PAW, Γ point, dipole correction) then relaxed it for up to 12 steps, towards 0.12 eV/Å. Atoms tagged 0 stayed where the potentials put them, and those tagged 2 moved as one body. The undoped stacks' and crystalline oxides' values were calculated beforehand in the DFT code, with the same PAW files. A threshold shift is the vacuum step of a blank, which is the same stack with a layer of HfO₂, less this stack's. The blank's layer has as many cations as this one. What HSE06 adds to the blank is taken from a blank with eight. No cell was tested for whether bonds still join the silica to the hafnia.", "check_against_measurements": "At this dose the method failed its check. With La, Al and Y, mean shifts from the blank were 0.37 V off, where predicting no shift gives 0.29, though the three came out in the measured order. From the stack with no layer, which wasn't the check's zero, they were 0.20 V off. The measured values were interpolated or scaled from other doses, and the other elements and quantities are unchecked at this one. No measured shift was compared for Be. Measured with Mg alone, in other stacks: −0.2 V (Ritzenthaler et al., ICICDT 2015) and −0.5 V (Sato et al., VLSI Symposium 2008), both at unknown doses.", "limits": "There is no silicon channel, gate metal or fixed charge, and the layer was put at the interface by hand. The potentials have no explicit long-range electrostatics. PET-MAD's energies favour large dipoles more than r²SCAN's do, so it probably exaggerates differences between layers. The slab's free faces can set its gap. The melt's height is fixed by an assumed volume for each oxide, which the added thickness mostly repeats.", "note": "This is one small glass. Its step scatters from glass to glass by 0.6 to 1.2 V, depending on the layer, so only the mean of many is a prediction. A state's shares are as the DFT code divides it among the atoms, and another division would give other shares.", "zero_of_the_shifts": "The blank only adds HfO₂ to HfO₂, which should shift nothing, yet its vacuum step lies 0.41 ± 0.05 V from that of the stack with no layer, for an unknown cause. So the zero of these shifts is unsure by about that much, and those from the blank were mostly more negative than the measured ones. This layer's mean shift is negative from the blank and positive from the stack with no layer, so the calculation doesn't show which way it moves a threshold.", "threshold_shift_of_all_cells_V": {"mean": -0.399, "standard_error": 0.084, "cells": 128, "mean_from_the_stack_with_no_layer": 0.011}, "r2SCAN": {"vacuum_step_hafnia_less_silica_eV": -0.234, "slab_gap_eV": 4.12, "highest_filled_state_shares": {"O": 0.95, "Si": 0.0, "Hf": 0.04, "Mg": 0.0, "Be": 0.0}, "lowest_empty_state_shares": {"O": 0.64, "Si": 0.13, "Hf": 0.08, "Mg": 0.11, "Be": 0.04}, "threshold_shift_V": -1.123, "largest_force_left_eV_per_angstrom": 0.085, "dopants": {"Be": {"effective_coordination_number": 3.55, "oxygen_bond_angstrom": 1.609, "share_of_its_oxygens_on_Si": 0.32, "share_of_its_oxygens_on_Hf": 0.68}, "Mg": {"effective_coordination_number": 3.81, "oxygen_bond_angstrom": 2.011, "share_of_its_oxygens_on_Si": 0.29, "share_of_its_oxygens_on_Hf": 0.71}}, "Si_O_Si_bridges": 44, "oxygens_on_one_Si": 8, "O_O_bonds": 0}, "structure_from_the_learned_potentials": {"cell_angstrom": [10.5, 10.5, 28.0], "elements": "O Si O Si O O O Si Si Si Si O O O O O O O Si O O O O O O O O Si Si O O O Si Si Si Si O O O O O Si O Si Si O O Si O O O Si Si Si O O Si O O O O O O O O O O Si Si O O Si O O O O Hf O Hf O Hf O O O O O O O Hf O O O O Hf O Hf Hf Hf Hf Hf O O O O O O O O Hf Hf O O O O O O O O Hf Hf O O Hf O Hf O O Hf O Hf O Hf O O Hf O Hf O Hf Hf O Hf O O Mg Mg Mg O Mg Mg O Be Be O Be O Mg O O O O Be Be O O O O Be", "tags": "111000110111011110001100110111010010110011110001111000000001000001000001122112111111121221121221221122221211112111222112122222222112112122121122111111111111111111111111", "positions_angstrom": [[9.816, 6.87, 13.683], [3.776, 2.169, 11.977], [6.712, 2.523, 9.783], [8.991, 2.382, 6.2], [5.299, 9.043, 7.099], [9.316, 6.219, 5.114], [1.046, 8.691, 12.027], [9.355, 1.653, 10.968], [4.609, 7.704, 7.682], [0.908, 3.992, 10.926], [6.677, 2.586, 11.402], [2.131, 10.052, 10.198], [9.418, 9.768, 7.461], [10.161, 2.986, 10.555], [7.05, 5.431, 9.607], [5.412, 6.457, 11.444], [4.125, 5.331, 9.485], [3.86, 3.095, 7.987], [1.38, 1.75, 6.559], [6.755, 5.609, 5.106], [1.432, 3.3, 12.299], [4.812, 7.815, 9.266], [10.026, 8.776, 5.113], [5.055, 3.831, 5.847], [10.398, 8.093, 16.873], [8.775, 0.93, 9.654], [8.08, 2.36, 7.554], [4.253, 6.725, 10.313], [6.733, 5.58, 11.169], [10.34, 0.498, 11.632], [10.437, 7.407, 7.312], [6.616, 4.147, 11.92], [5.292, 5.45, 5.78], [2.692, 6.386, 6.131], [2.68, 0.846, 9.324], [8.342, 5.941, 8.74], [3.678, 9.206, 12.357], [9.66, 5.592, 9.532], [0.071, 2.704, 6.472], [8.96, 0.892, 5.495], [1.882, 4.204, 9.644], [2.556, 8.876, 11.333], [0.306, 5.404, 11.661], [10.267, 9.344, 11.286], [9.948, 10.167, 5.963], [8.339, 5.241, 7.299], [8.464, 3.611, 5.281], [7.534, 1.522, 8.789], [7.689, 3.254, 15.837], [2.836, 7.335, 10.774], [5.398, 1.8, 11.971], [4.161, 2.634, 6.465], [5.199, 0.071, 7.614], [8.218, 5.172, 5.68], [0.951, 0.298, 5.961], [2.693, 2.35, 5.793], [10.4, 7.28, 5.681], [2.547, 5.174, 7.224], [3.906, 0.121, 8.592], [10.205, 8.832, 9.754], [8.208, 7.57, 8.58], [5.4, 6.366, 7.147], [3.919, 6.022, 5.097], [6.625, 0.3, 8.322], [1.715, 1.569, 8.122], [3.185, 1.937, 10.444], [4.995, 1.237, 6.488], [9.597, 8.398, 8.311], [3.162, 4.442, 8.552], [3.12, 7.67, 7.025], [1.366, 6.71, 5.279], [8.508, 7.5, 12.915], [3.836, 2.446, 18.048], [1.867, 9.678, 22.899], [1.868, 6.18, 22.903], [8.516, 1.852, 17.967], [6.068, 2.278, 16.883], [1.865, 2.677, 22.9], [1.414, 9.562, 16.757], [0.392, 6.208, 19.182], [3.932, 0.385, 18.712], [4.826, 9.155, 15.298], [6.013, 2.883, 19.205], [8.854, 4.643, 17.797], [0.141, 9.666, 19.18], [4.272, 4.43, 20.89], [2.834, 4.88, 17.461], [9.522, 4.435, 20.889], [3.018, 7.928, 22.475], [5.198, 0.455, 17.215], [3.198, 9.238, 17.75], [9.525, 7.927, 20.89], [10.066, 2.123, 14.305], [3.014, 0.928, 22.472], [6.793, 0.93, 21.086], [4.567, 4.444, 18.595], [0.432, 9.678, 21.37], [5.683, 6.179, 21.374], [2.662, 5.917, 15.651], [6.072, 7.898, 18.467], [9.519, 0.934, 20.887], [1.547, 4.43, 21.085], [9.558, 9.682, 22.838], [9.556, 2.682, 22.839], [7.201, 7.759, 13.738], [9.56, 6.179, 22.845], [5.519, 6.088, 19.298], [6.792, 8.669, 16.701], [9.793, 7.834, 18.77], [0.312, 4.532, 17.979], [6.797, 4.431, 21.084], [4.628, 2.518, 15.521], [0.36, 2.902, 19.295], [8.175, 6.285, 11.742], [4.268, 0.929, 20.889], [7.119, 6.179, 22.903], [4.309, 9.68, 22.847], [8.947, 8.793, 12.045], [8.843, 1.571, 15.824], [8.264, 0.93, 22.471], [5.971, 4.386, 17.193], [4.309, 6.177, 22.843], [8.268, 7.929, 22.474], [1.552, 7.929, 21.084], [3.015, 4.427, 22.474], [7.116, 2.681, 22.901], [6.799, 7.928, 21.086], [5.679, 2.681, 21.373], [7.118, 9.678, 22.9], [10.313, 1.123, 18.545], [1.869, 5.666, 13.692], [5.68, 9.678, 21.374], [2.429, 7.903, 15.789], [5.502, 9.626, 19.314], [0.429, 2.68, 21.37], [7.075, 0.705, 15.676], [8.266, 4.43, 22.473], [1.543, 0.929, 21.083], [2.645, 2.199, 16.353], [0.431, 6.18, 21.374], [10.164, 0.246, 16.674], [6.046, 7.243, 15.358], [4.274, 7.935, 20.892], [4.306, 2.679, 22.842], [9.509, 6.734, 15.733], [0.381, 3.764, 15.019], [3.671, 10.136, 14.03], [7.958, 7.384, 18.652], [4.849, 3.962, 14.258], [7.936, 3.642, 19.239], [0.489, 5.431, 16.079], [9.538, 5.815, 10.967], [3.856, 8.43, 16.49], [0.66, 2.831, 16.769], [6.04, 9.986, 16.154], [2.242, 0.387, 15.39], [1.076, 1.502, 13.228], [7.625, 6.062, 15.826], [8.095, 1.987, 11.941], [3.836, 3.705, 12.589], [4.557, 5.804, 14.817], [7.58, 4.687, 16.627], [2.416, 4.14, 13.281], [1.903, 0.806, 17.977], [2.349, 3.596, 14.84], [2.998, 1.209, 12.991], [4.733, 7.194, 17.024], [0.634, 6.185, 13.015]]}, "structure_after_r2SCAN": {"cell_angstrom": [10.5, 10.5, 28.0], "elements": "O Si O Si O O O Si Si Si Si O O O O O O O Si O O O O O O O O Si Si O O O Si Si Si Si O O O O O Si O Si Si O O Si O O O Si Si Si O O Si O O O O O O O O O O Si Si O O Si O O O O Hf O Hf O Hf O O O O O O O Hf O O O O Hf O Hf Hf Hf Hf Hf O O O O O O O O Hf Hf O O O O O O O O Hf Hf O O Hf O Hf O O Hf O Hf O Hf O O Hf O Hf O Hf Hf O Hf O O Mg Mg Mg O Mg Mg O Be Be O Be O Mg O O O O Be Be O O O O Be", "tags": "111000110111011110001100110111010010110011110001111000000001000001000001122112111111121221121221221122221211112111222112122222222112112122121122111111111111111111111111", "positions_angstrom": [[9.919, 6.777, 13.64], [3.861, 2.088, 11.92], [6.765, 2.524, 9.772], [8.991, 2.382, 6.2], [5.299, 9.043, 7.099], [9.316, 6.219, 5.114], [1.12, 8.698, 12.032], [9.399, 1.604, 10.946], [4.609, 7.704, 7.682], [0.961, 3.912, 10.93], [6.739, 2.559, 11.39], [2.145, 10.026, 10.181], [9.418, 9.768, 7.461], [10.22, 2.92, 10.517], [7.049, 5.428, 9.589], [5.443, 6.43, 11.428], [4.142, 5.327, 9.463], [3.86, 3.095, 7.987], [1.38, 1.75, 6.559], [6.755, 5.609, 5.106], [1.478, 3.204, 12.298], [4.821, 7.809, 9.262], [10.026, 8.776, 5.113], [5.055, 3.831, 5.847], [10.669, 7.851, 16.768], [8.798, 0.896, 9.631], [8.08, 2.36, 7.554], [4.277, 6.708, 10.311], [6.766, 5.554, 11.16], [10.377, 0.439, 11.589], [10.437, 7.407, 7.312], [6.672, 4.115, 11.89], [5.292, 5.45, 5.78], [2.692, 6.386, 6.131], [2.676, 0.828, 9.314], [8.342, 5.941, 8.74], [3.789, 9.136, 12.277], [9.671, 5.576, 9.502], [0.071, 2.704, 6.472], [8.96, 0.892, 5.495], [1.908, 4.168, 9.637], [2.611, 8.848, 11.304], [0.352, 5.32, 11.631], [10.324, 9.288, 11.271], [9.948, 10.167, 5.963], [8.339, 5.241, 7.299], [8.464, 3.611, 5.281], [7.555, 1.506, 8.787], [7.947, 2.985, 15.81], [2.838, 7.301, 10.735], [5.477, 1.72, 11.909], [4.161, 2.634, 6.465], [5.199, 0.071, 7.614], [8.218, 5.172, 5.68], [0.951, 0.298, 5.961], [2.693, 2.35, 5.793], [10.4, 7.28, 5.681], [2.547, 5.174, 7.224], [3.906, 0.121, 8.592], [10.258, 8.792, 9.735], [8.208, 7.57, 8.58], [5.4, 6.366, 7.147], [3.919, 6.022, 5.097], [6.625, 0.3, 8.322], [1.715, 1.569, 8.122], [3.207, 1.909, 10.413], [4.995, 1.237, 6.488], [9.597, 8.398, 8.311], [3.162, 4.442, 8.552], [3.12, 7.67, 7.025], [1.366, 6.71, 5.279], [8.603, 7.407, 12.896], [4.144, 2.212, 17.904], [2.254, 9.396, 22.776], [2.255, 5.898, 22.78], [8.87, 1.618, 17.942], [6.27, 2.034, 16.721], [2.253, 2.396, 22.776], [1.684, 9.321, 16.71], [0.736, 5.932, 19.061], [4.251, 0.147, 18.622], [5.045, 8.926, 15.231], [6.318, 2.633, 19.054], [9.102, 4.418, 17.695], [0.553, 9.373, 19.041], [4.66, 4.148, 20.767], [3.055, 4.644, 17.393], [9.909, 4.154, 20.765], [3.405, 7.647, 22.352], [5.479, 0.197, 17.117], [3.475, 9.011, 17.704], [9.913, 7.646, 20.767], [10.269, 1.902, 14.251], [3.402, 0.647, 22.349], [7.18, 0.649, 20.963], [4.839, 4.206, 18.489], [0.819, 9.396, 21.247], [6.07, 5.898, 21.251], [2.818, 5.72, 15.616], [6.379, 7.634, 18.384], [9.906, 0.653, 20.764], [1.934, 4.148, 20.962], [9.946, 9.4, 22.715], [9.944, 2.401, 22.716], [7.28, 7.646, 13.686], [9.947, 5.898, 22.722], [5.912, 5.785, 19.173], [7.032, 8.398, 16.6], [10.136, 7.56, 18.671], [0.566, 4.265, 17.892], [7.184, 4.15, 20.961], [4.833, 2.169, 15.344], [0.735, 2.635, 19.177], [8.237, 6.216, 11.713], [4.656, 0.648, 20.766], [7.506, 5.898, 22.779], [4.696, 9.399, 22.724], [9.027, 8.712, 12.033], [9.104, 1.316, 15.807], [8.651, 0.649, 22.348], [6.137, 4.14, 16.994], [4.696, 5.896, 22.72], [8.656, 7.647, 22.35], [1.939, 7.648, 20.96], [3.402, 4.146, 22.35], [7.503, 2.4, 22.777], [7.186, 7.647, 20.962], [6.066, 2.399, 21.25], [7.505, 9.397, 22.777], [10.634, 0.851, 18.497], [1.969, 5.54, 13.623], [6.067, 9.397, 21.251], [2.683, 7.708, 15.738], [5.839, 9.376, 19.2], [0.817, 2.398, 21.247], [7.353, 0.433, 15.605], [8.654, 4.149, 22.35], [1.931, 0.647, 20.96], [2.871, 1.955, 16.276], [0.819, 5.899, 21.251], [10.448, 0.002, 16.618], [6.211, 6.978, 15.297], [4.661, 7.654, 20.769], [4.693, 2.398, 22.719], [9.681, 6.514, 15.701], [0.616, 3.547, 14.914], [3.911, 10.01, 13.987], [8.297, 7.182, 18.503], [4.781, 3.746, 14.253], [8.238, 3.324, 19.094], [0.692, 5.21, 15.996], [9.583, 5.735, 10.944], [4.106, 8.214, 16.436], [0.923, 2.606, 16.633], [6.299, 9.722, 16.065], [2.472, 0.161, 15.315], [1.202, 1.291, 13.125], [7.815, 5.799, 15.702], [8.155, 1.955, 11.924], [3.91, 3.632, 12.474], [4.688, 5.613, 14.739], [7.793, 4.434, 16.518], [2.525, 4.061, 13.206], [2.211, 0.612, 17.875], [2.638, 3.496, 14.77], [3.12, 1.108, 12.938], [4.962, 6.965, 16.988], [0.712, 6.063, 12.997]]}, "run_times": ["melt and quench of 2 cells with the learned potential PET-MAD, 64 runs (168 atoms): 2,767 to 6,503 s each on 4 vCPUs (AMD EPYC, Intel Xeon).", "r²SCAN relaxation, 128 runs (168 atoms): 121 to 727 s each on 16 vCPUs (AMD EPYC, Intel Xeon).", "HSE06 single point, 4 runs (168 atoms): 395 to 955 s each on 16 vCPUs (AMD EPYC, Intel Xeon)."]}